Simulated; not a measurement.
{"formula": "BaPtAg", "space_group": "P-6m2", "property": "Bader charges", "method": {"name": "r²SCAN, with Bader's analysis of the density", "program": "our DFT code", "known_error": "In our tests on over 100 crystals, our DFT code's and VASP's mean charges of an element differed by 0.01 e in the median, and by about 0.3 e at most, in perchlorates, where our DFT code's match a calculation with all the electrons."}, "notes": ["A Bader charge is not an oxidation state: in a salt it's usually smaller, and in an alloy it also counts how the atoms share the space.", "Our own script averages the atoms' charges, and gives any maximum of the density on a bond between two like atoms of a non-metal or metalloid to those atoms.", "Electrons between the atoms, as in an electride, count as an atom's unless the density has a maximum there.", "The values leave out spin–orbit coupling."], "values": {"mean_charges_e": {"Ba": 1.34, "Pt": -1.05, "Ag": -0.29}, "mean_basin_volumes_Å3": {"Ba": 26.5, "Pt": 30.8, "Ag": 24.6}}, "structure": {"cell": {"a": 4.651, "c": 4.373}, "sites": [["Ba", "1a", 0, 0, 0], ["Pt", "1d", "1/3", "2/3", 0.5], ["Ag", "1f", "2/3", "1/3", 0.5]], "relaxed_in": "r²SCAN", "starting_structure": "a calculated one from the Alexandria database"}, "ground_state": {"method": "r²SCAN", "program": "our DFT code", "energy_above_hull_meV_per_atom": 92, "magnetic_order": "none"}, "run_times": {"this_property": ["Our DFT code, r²SCAN single point with Bader charges (3 atoms, 2,940 k-points): 12 s on 4 vCPUs (AMD EPYC)."]}}